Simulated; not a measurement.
{"series": "Scattering at the faces of IrSi (MnP type), flat and bare", "what_changes": "the face", "about": "These values are gathered from the members' own records, and the series may have further members that aren't given here. A pair of members is compared in the methods that have both. The methods disagree on it if two put it in opposite orders, each by more than any stated margin, and it's otherwise too close to tell if one is within that margin. Signs are counted likewise. A percentage is null where the mean size is within the margin. Agreement between methods doesn't show that they're right.", "quantities": [{"quantity": "drift_lost", "methods_and_checks": ["Plane-wave PAW DFT in the DFT code gave the probabilities with which the face reflects each Bloch state at the Fermi level of a half-infinite crystal into each other one. Boltzmann's equation then gave what that costs a current along the face, with the crystal's own band velocities and one mean free path for all states. Nothing is fitted. Each face is flat, and was relaxed in r²SCAN in its smallest repeat. All methods share those structures. Faces and their endings were chosen by their geometry, and not by their energies. drift_lost is 0 for a face that keeps every electron's velocity along it, and 1 for a diffuse one, and it passes 1 where electrons are turned back. One minus it is the specularity that gives a thick film the same resistivity under Fuchs' boundary condition on this crystal's own Fermi surface. That isn't the one that the free-electron formula would fit, nor the share that keeps its wavevector. The added resistivity times the thickness is for one such face on a film that is much thicker than the mean free path, and doesn't depend on that path. Both are means over the current's directions in the face, unless one is named. A point defect's cross-section is the rise in drift_lost over the flat bare face's, times the area for each defect. The atoms are frozen. Left out are roughness on scales beyond the cell, any conduction by surface states or by a covering layer itself, collisions while an electron lingers at the face, and a thin film's own quantised bands. This method missed its lab check. The main method differed from 14 measured rises in resistivity of thin single-crystal films, of 6 elemental metals, by a factor of 1.8 on average (all too low), with a guessed roughness or cover and the other face diffuse. In the one magnet it was over fourfold too low. It differed from 12 measured effects of covering or roughening a face by a factor of 2.0 on average, and on differences between one metal's covers did hardly better than predicting none. Nearly all of those measurements are from one laboratory. No compound has a firm check. Earlier calculations of scattering at faces missed too. For adsorbates in eight small cells, a cutoff of 570 eV, a thicker slab and a denser self-consistent mesh each moved drift_lost by at most 1.5%, four times the summed k-points by at most 3% (but one bare face's by 7%), and a deeper and finer relaxation by at most 6%. Cells 1.5 times as wide moved it by at most 3% for four rough faces and by +13% for an oxidised one, and raised four lone adsorbates' cross-sections by 0 to 23%. A smearing of 0.2 eV can itself change a face's reflections. Quantum wave packets, in tight-binding models fitted to DFT, were run on wide unrelaxed films 4 to 10 nm thick, with a lifetime of 15 fs. Their rise over the bulk's resistivity was the following multiple of this model's for the same finite film: 1.07 to 1.4 for rough Cu(111) and Cu(100), 1.4 to 1.6 for rough Rh(111), 1.6 to 2.4 for rough Mo(100), 0.8 to 0.9 for flat Cu(111), 1.2 to 1.3 for flat Rh(111), and 1.6 to 1.9 for flat Mo(100). On flat Cu(100) they gave a rise of 2 to 4%, where this model gives under 0.5%."], "members": [{"member": "IrSi(001), ending in Si that lies 0.79 Å above the next layer, of Si", "r²SCAN": 0.528, "PBEsol": 0.551, "LAK": 0.522, "PBEsol+SOC": 0.419}, {"member": "IrSi(001), ending in Si that lies 0.89 Å above the next layer, of Ir", "r²SCAN": 0.679, "PBEsol": 0.669, "LAK": 0.683, "PBEsol+SOC": 0.589}, {"member": "IrSi(100), ending in Si that lies 0.76 Å above the next layer, of Si", "r²SCAN": 0.653, "PBEsol": 0.695, "LAK": 0.64, "PBEsol+SOC": 0.577}, {"member": "IrSi(100), ending in Si that lies 1.00 Å above the next layer, of Ir", "r²SCAN": 0.27, "PBEsol": 0.196, "LAK": 0.318, "PBEsol+SOC": 0.182}, {"member": "IrSi(101), ending in Ir that lies 0.21 Å above the next layer, of Si", "r²SCAN": 0.625, "PBEsol": 0.689, "LAK": 0.598, "PBEsol+SOC": 0.598}, {"member": "IrSi(101), ending in Si that lies 0.52 Å above the next layer, of Si (cut 1)", "r²SCAN": 0.731, "PBEsol": 0.741, "LAK": 0.767, "PBEsol+SOC": 0.682}], "agreement": {"margin": 0.02, "all methods": {"on_each_member's_sign": {"agree": 6, "disagree": 0}, "on_each_pair's_order": {"agree": 12, "disagree": 2, "too_close_to_tell": 1}}, "PBEsol against r²SCAN": {"on_each_member's_sign": {"agree": 6, "disagree": 0}, "on_each_pair's_order": {"agree": 12, "disagree": 1, "too_close_to_tell": 2}, "mean_difference": 0.00917, "mean_absolute_difference_as_percent_of_the_mean_size": 6.4, "mean_absolute_difference_in_changes_between_members_as_percent_of_their_mean_size": 30.8}, "LAK against r²SCAN": {"on_each_member's_sign": {"agree": 6, "disagree": 0}, "on_each_pair's_order": {"agree": 15, "disagree": 0}, "mean_difference": 0.007, "mean_absolute_difference_as_percent_of_the_mean_size": 3.8, "mean_absolute_difference_in_changes_between_members_as_percent_of_their_mean_size": 19.1}, "PBEsol+SOC against r²SCAN": {"on_each_member's_sign": {"agree": 6, "disagree": 0}, "on_each_pair's_order": {"agree": 12, "disagree": 1, "too_close_to_tell": 2}, "mean_difference": -0.0732, "mean_absolute_difference_as_percent_of_the_mean_size": 12.6, "mean_absolute_difference_in_changes_between_members_as_percent_of_their_mean_size": 19.6}}}, {"quantity": "one face's added resistivity times the film's thickness, in µΩ cm nm", "methods_and_checks": ["Plane-wave PAW DFT in the DFT code gave the probabilities with which the face reflects each Bloch state at the Fermi level of a half-infinite crystal into each other one. Boltzmann's equation then gave what that costs a current along the face, with the crystal's own band velocities and one mean free path for all states. Nothing is fitted. Each face is flat, and was relaxed in r²SCAN in its smallest repeat. All methods share those structures. Faces and their endings were chosen by their geometry, and not by their energies. drift_lost is 0 for a face that keeps every electron's velocity along it, and 1 for a diffuse one, and it passes 1 where electrons are turned back. One minus it is the specularity that gives a thick film the same resistivity under Fuchs' boundary condition on this crystal's own Fermi surface. That isn't the one that the free-electron formula would fit, nor the share that keeps its wavevector. The added resistivity times the thickness is for one such face on a film that is much thicker than the mean free path, and doesn't depend on that path. Both are means over the current's directions in the face, unless one is named. A point defect's cross-section is the rise in drift_lost over the flat bare face's, times the area for each defect. The atoms are frozen. Left out are roughness on scales beyond the cell, any conduction by surface states or by a covering layer itself, collisions while an electron lingers at the face, and a thin film's own quantised bands. This method missed its lab check. The main method differed from 14 measured rises in resistivity of thin single-crystal films, of 6 elemental metals, by a factor of 1.8 on average (all too low), with a guessed roughness or cover and the other face diffuse. In the one magnet it was over fourfold too low. It differed from 12 measured effects of covering or roughening a face by a factor of 2.0 on average, and on differences between one metal's covers did hardly better than predicting none. Nearly all of those measurements are from one laboratory. No compound has a firm check. Earlier calculations of scattering at faces missed too. For adsorbates in eight small cells, a cutoff of 570 eV, a thicker slab and a denser self-consistent mesh each moved drift_lost by at most 1.5%, four times the summed k-points by at most 3% (but one bare face's by 7%), and a deeper and finer relaxation by at most 6%. Cells 1.5 times as wide moved it by at most 3% for four rough faces and by +13% for an oxidised one, and raised four lone adsorbates' cross-sections by 0 to 23%. A smearing of 0.2 eV can itself change a face's reflections. Quantum wave packets, in tight-binding models fitted to DFT, were run on wide unrelaxed films 4 to 10 nm thick, with a lifetime of 15 fs. Their rise over the bulk's resistivity was the following multiple of this model's for the same finite film: 1.07 to 1.4 for rough Cu(111) and Cu(100), 1.4 to 1.6 for rough Rh(111), 1.6 to 2.4 for rough Mo(100), 0.8 to 0.9 for flat Cu(111), 1.2 to 1.3 for flat Rh(111), and 1.6 to 1.9 for flat Mo(100). On flat Cu(100) they gave a rise of 2 to 4%, where this model gives under 0.5%."], "members": [{"member": "IrSi(001), ending in Si that lies 0.79 Å above the next layer, of Si", "r²SCAN": 46.15, "PBEsol": 43.17, "LAK": 50.08, "PBEsol+SOC": 31.11}, {"member": "IrSi(001), ending in Si that lies 0.89 Å above the next layer, of Ir", "r²SCAN": 59.43, "PBEsol": 52.41, "LAK": 65.55, "PBEsol+SOC": 43.74}, {"member": "IrSi(100), ending in Si that lies 0.76 Å above the next layer, of Si", "r²SCAN": 14.06, "PBEsol": 14.96, "LAK": 14.03, "PBEsol+SOC": 12.27}, {"member": "IrSi(100), ending in Si that lies 1.00 Å above the next layer, of Ir", "r²SCAN": 5.82, "PBEsol": 4.23, "LAK": 6.98, "PBEsol+SOC": 3.87}, {"member": "IrSi(101), ending in Ir that lies 0.21 Å above the next layer, of Si", "r²SCAN": 20.79, "PBEsol": 21.96, "LAK": 20.7, "PBEsol+SOC": 20.48}, {"member": "IrSi(101), ending in Si that lies 0.52 Å above the next layer, of Si (cut 1)", "r²SCAN": 24.33, "PBEsol": 23.62, "LAK": 26.55, "PBEsol+SOC": 23.33}], "agreement": {"margin": 0.3, "all methods": {"on_each_member's_sign": {"agree": 6, "disagree": 0}, "on_each_pair's_order": {"agree": 15, "disagree": 0}}, "PBEsol against r²SCAN": {"on_each_member's_sign": {"agree": 6, "disagree": 0}, "on_each_pair's_order": {"agree": 15, "disagree": 0}, "mean_difference": -1.7, "mean_absolute_difference_as_percent_of_the_mean_size": 8.4, "mean_absolute_difference_in_changes_between_members_as_percent_of_their_mean_size": 14.5}, "LAK against r²SCAN": {"on_each_member's_sign": {"agree": 6, "disagree": 0}, "on_each_pair's_order": {"agree": 15, "disagree": 0}, "mean_difference": 2.22, "mean_absolute_difference_as_percent_of_the_mean_size": 7.9, "mean_absolute_difference_in_changes_between_members_as_percent_of_their_mean_size": 12.0}, "PBEsol+SOC against r²SCAN": {"on_each_member's_sign": {"agree": 6, "disagree": 0}, "on_each_pair's_order": {"agree": 15, "disagree": 0}, "mean_difference": -5.96, "mean_absolute_difference_as_percent_of_the_mean_size": 21.0, "mean_absolute_difference_in_changes_between_members_as_percent_of_their_mean_size": 32.4}}}]}